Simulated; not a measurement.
{"formula": "BaNd2Ti3O10", "space_group": "P2_1/m", "property": "the electronic and static permittivities, Born charges and optical vibrations at Γ", "method": {"name": "the dielectric response, starting from the crystal as relaxed in LDA", "program": "Our DFT code and perhaps", "run_in": "LDA", "as_run": ["Our DFT code calculated the response to a field by perturbation theory in LDA, for the relaxed crystal."], "by_quantity": ["birefringence: LDA, of the electrons alone, at long wavelengths; in size", "refractive index: LDA, of the electrons alone, at long wavelengths"], "in_general": "Perturbation theory gives the electronic permittivity and, except in most magnets, the Born charges. Where it can't take the ground state's functional, another stands in. Harmonic vibrations give the ions' part. Against measurements, r²SCAN's electronic permittivity was typically 5% off (HSE06's 2%), at worst 31% high or 66% low, and the top frequency 3%. Across 120 crystals, r²SCAN's static permittivity was typically 4% off below 20, and 21% above. Our DFT code gives the electrons' response and force constants. A repeat uses VASP. Our own scripts take slopes where runs give only forces or Berry phases, impose symmetry and sum rules, find the modes, and apply Gonze and Lee's formulas.", "caveats": ["Our PAW files hold the 4f electrons of Nd in the core, as those of a trivalent ion, so its 4f moments and levels are left out unless a method treats that shell by name."]}, "structure": {"cell": {"a": 7.598, "b": 7.509, "c": 14.162, "beta": 97.53}, "sites": [["Ba", "2e", 0.134, 0.25, 0.5143], ["Ba", "2e", 0.6308, 0.25, 0.5433], ["Nd", "2e", 0.2216, 0.25, 0.8501], ["Nd", "2e", 0.2871, 0.25, 0.1518], ["Nd", "2e", 0.7007, 0.25, 0.8476], ["Nd", "2e", 0.795, 0.25, 0.1488], ["Ti", "2a", 0, 0, 0], ["Ti", "2b", 0.5, 0, 0], ["Ti", "4f", 0.0714, 0.5022, 0.2914], ["Ti", "4f", 0.4224, 0.5026, 0.7056], ["O", "2e", 0.0838, 0.25, 0.2876], ["O", "2e", 0.4187, 0.25, 0.7268], ["O", "2e", 0.5612, 0.25, 0.2561], ["O", "2e", 0.5663, 0.25, 1.0138], ["O", "2e", 0.9332, 0.25, 0.9796], ["O", "2e", 0.9433, 0.25, 0.7553], ["O", "4f", 0.0386, 0.0444, 0.133], ["O", "4f", 0.0925, 0.5447, 0.4136], ["O", "4f", 0.1845, 0.5062, 0.7428], ["O", "4f", 0.2488, 0.0632, 0.9961], ["O", "4f", 0.3187, 0.5116, 0.2677], ["O", "4f", 0.3866, 0.0063, 0.5816], ["O", "4f", 0.4759, 0.4757, 0.8666]], "relaxed_in": "LDA", "starting_structure": "a calculated one from the Materials Project"}, "values": {"electronic_permittivity": 5.44, "static_permittivity": null, "refractive_index": 2.332, "birefringence": 0.103, "lowest_optical_vibration_at_Γ_in_cm⁻¹": null, "highest_vibration_at_Γ_without_the_longitudinal_shift_in_cm⁻¹": null, "highest_vibration_at_Γ_with_the_longitudinal_shift_in_cm⁻¹": null}, "notes_on_the_results": {"notes": ["Our DFT code calculated the response to a field by perturbation theory in LDA, for the relaxed crystal.", "Electronic permittivity ε∞, with the ions held: 5.63 along b, and from 5.16 to 5.52 in the plane of a and c, with a mean of 5.44. Well below the gap and above the vibrations, the mean gives a refractive index of 2.332, and the birefringence is 0.103.", "Born charges in e, as means over directions, with their range over an element's sites: Ba +3.03, Nd +3.88 to +3.96, Ti +5.45 to +6.03, O −2.99 to −2.45.", "The run for the vibrations at Γ was stopped at our time limit, so neither they nor the static permittivity are given."]}, "run_times": {"this_calculation": ["Our DFT code, LDA DFPT Γ-point phonons, permittivity and Born charges with their ground state, unfinished (64 atoms, 24 k-points): 5.0 h on 16 vCPUs (Intel Xeon).", "Our DFT code, LDA DFPT permittivity and Born charges with their ground state (64 atoms, 24 k-points, 192-point k-mesh for the field's response in a reduced basis): 21 min on 16 vCPUs (Intel Xeon).", "Together these used 86 vCPU-hours."]}}